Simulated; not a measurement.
{"formula": "MgPd2Zn2", "space_group": "P4/mbm", "property": "electric field gradients and quadrupole couplings", "method": {"name": "r²SCAN", "program": "our DFT code", "known_error": "In our tests on 74 crystals, 83 quadrupole couplings of various elements lay typically 10% from the measured ones, and within 25% four times in five, though small ones can be far off."}, "notes": ["The gradients are for atoms at rest. Vzz is the tensor's principal value of largest size. A coupling is the size of eQVzz/h, for the isotope's tabulated quadrupole moment Q (Stone, IAEA, INDC(NDS)-0833, 2021).", "The gradient at Pd is what is left of large parts that cancel. In our repeats of gradients over 0.3 × 10²¹ V/m² that passed our other checks, our DFT code's and VASP's sizes differed by over a quarter at 3 of 36 sites of Pd and 12 of 55 of Pt."], "caution": "Some of these results are doubtful; see the notes after them.", "values": {"sites": {"Mg": {"Vzz_1e21_V_per_m2": 1.17, "asymmetry": 0.0, "isotope": "25Mg", "quadrupole_coupling_size_MHz": 5.65, "highest_NQR_line_MHz": 1.7}, "Pd": {"Vzz_1e21_V_per_m2": -7.36, "asymmetry": 0.19, "isotope": "105Pd", "quadrupole_coupling_size_MHz": 117, "highest_NQR_line_MHz": 35.0}, "Zn": {"Vzz_1e21_V_per_m2": -3.5, "asymmetry": 0.42, "Vzz_axis": "at right angles to c (towards a neighbouring Zn)", "isotope": "67Zn", "quadrupole_coupling_size_MHz": 10.3, "highest_NQR_line_MHz": 2.99}}}, "structure": {"cell": {"a": 7.233, "c": 2.913}, "sites": [["Mg", "2a", 0, 0, 0], ["Pd", "4h", 0.1726, 0.6726, 0.5], ["Zn", "4g", 0.3752, 0.8752, 0]], "relaxed_in": "r²SCAN", "starting_structure": "a calculated one from the Alexandria database"}, "ground_state": {"method": "r²SCAN", "program": "our DFT code", "energy_above_hull_meV_per_atom": 48, "magnetic_order": "none"}, "notes_on_the_results": {"notes": ["At Mg and Pd, a coarser mesh of k-points may change the gradient by up to a quarter, or by 0.04 × 10²¹ V/m² where it is small."]}, "run_times": {"this_property": ["Our DFT code, r²SCAN single point with electric field gradients (10 atoms, 2,432 k-points): 15 s on 16 vCPUs (AMD EPYC).", "Our DFT code, r²SCAN single point with electric field gradients (10 atoms, 1,274 k-points): 21 s on 4 vCPUs (AMD EPYC).", "Together these used 5.4 vCPU-minutes."]}}